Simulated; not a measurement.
{"formula": "La4SbAsS2", "space_group": "P2/m", "property": "Bader charges", "method": {"name": "r²SCAN+rVV10, with Bader's analysis of the density", "program": "our DFT code", "known_error": "In our tests on over 100 crystals, our DFT code's and VASP's mean charges of an element differed by 0.01 e in the median, and by about 0.3 e at most, in perchlorates, where our DFT code's match a calculation with all the electrons."}, "notes": ["A Bader charge is not an oxidation state: in a salt it's usually smaller, and in an alloy it also counts how the atoms share the space.", "Our own script averages the atoms' charges, and gives any maximum of the density on a bond between two like atoms of a non-metal or metalloid to those atoms.", "Electrons between the atoms, as in an electride, count as an atom's unless the density has a maximum there.", "The values leave out spin–orbit coupling."], "structure": {"cell": {"a": 7.433, "b": 4.337, "c": 7.537, "beta": 109.57}, "sites": [["La", "2m", 0.2571, 0, 0.7436], ["La", "2n", 0.2645, 0.5, 0.264], ["Sb", "1a", 0, 0, 0], ["As", "1f", 0, 0.5, 0.5], ["S", "1e", 0.5, 0.5, 0], ["S", "1g", 0.5, 0, 0.5]], "relaxed_in": "r²SCAN+rVV10", "starting_structure": "a calculated one from the Alexandria database"}, "values": {"mean_charges_e": {"La": 1.61, "Sb": -1.64, "As": -1.77, "S": -1.51}, "mean_basin_volumes_Å3": {"La": 23.3, "Sb": 40.6, "As": 35.2, "S": 30.0}}, "ground_state": {"method": "r²SCAN+rVV10", "program": "our DFT code", "energy_above_hull_meV_per_atom": 34, "magnetic_order": "none"}, "run_times": {"this_property": ["Our DFT code, r²SCAN+rVV10 single point with Bader charges (8 atoms, 384 k-points): 12 s on 16 vCPUs (AMD EPYC)."]}}